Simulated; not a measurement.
{"formula": "Ag2AuIn", "space_group": "F-43m", "property": "optical response and colour of a metal", "method": {"name": "r²SCAN", "program": "dft", "known_error": "In our tests on 21 metals, its reflectance near 633 nm missed the measured one by 4 percentage points in the median, but by 19 to 28 in copper, TiN and AuAl₂, and in an earlier test by 38 in VN."}, "notes": ["The spectrum is that of independent particles, without local fields or spin–orbit coupling. The free electrons' damping isn't calculated, but taken as 0.1 eV. The transitions between bands are smeared by 0.1 eV, and their lifetimes, which would smooth peaks and dips, are left out.", "A reflectance is a flat surface's at normal incidence, and the colour is that of its mirror reflection in daylight. They and ε are means over polarisations. The film is free-standing and has that mean ε, and the sunlight is AM1.5G. The sphere is far smaller than the wavelength, and a value for a range is a mean over photon energy. The dip is the lowest clear local minimum from 390 to 750 nm, and its place is only rough.", "r²SCAN puts the filled d bands of Ag and Au too high, so any transitions from them begin too low, in a true metal by some tenths of an eV.", "The lowest plasmon is taken as the first energy at which ε₁ rises through zero with an ε₂ under 2, or under 5 if that zero is sharp."], "values": {"unscreened_plasma_energy_of_free_electrons_eV": 8.4, "lowest_plasmon_eV": null, "interband_onset_eV": null, "reflectance_percent": {"450 nm": 58, "550 nm": 54, "633 nm": 68, "650 nm": 79}, "permittivity_at_633_nm": {"ε1": -6.7, "ε2": 4.8}, "dip_in_reflectance": {"wavelength_nm": 590, "reflectance_percent": 51}, "interband_ε2": {"0.5 eV": 53, "0.75 eV": 38, "1 eV": 11, "1.25 eV": 5.0, "1.5 eV": 2.7, "2 eV": 5.1, "3 eV": 10, "5 eV": 3.3}, "plasmonic_quality_−ε1/ε2_at_633_nm": 1.4, "colour_CIELAB": {"L*": 79, "a*": 5, "b*": -3, "C*": 6}, "sunlight_absorbed_by_an_opaque_piece_percent": 21, "daylight_through_a_10_nm_film_percent": 38, "absorption_of_a_small_sphere_in_water_um2_per_um3": {"400 to 700 nm": 23, "700 to 1350 nm": 1.1}, "mean_interband_ε2_from_800_to_2500_nm": 21}, "structure": {"cell": {"a": 6.651}, "sites": [["Ag", "4a", 0, 0, 0], ["Ag", "4c", 0.25, 0.25, 0.25], ["Au", "4b", 0.5, 0.5, 0.5], ["In", "4d", 0.75, 0.75, 0.75]], "relaxed_in": "r²SCAN", "starting_structure": "a calculated one from the Open Quantum Materials Database"}, "ground_state": {"method": "r²SCAN", "program": "dft", "energy_above_hull_meV_per_atom": 36, "magnetic_order": "none"}, "notes_on_the_results": {"notes": ["The mean ε₁ first rises through zero at 6.06 eV, but with an ε₂ of 3.0 that is too damped to count as a plasmon. With such a loss a zero counts only if its width is under a fifth of its energy, and this one's width is 4.76 eV. The mean ε has no plasmon up to 22 eV.", "Up to 8 eV, the mean ε₂ of the transitions between bands has local peaks of 61 at 0.6 eV and 12 at 2.5 eV. It is already over 1 at 0.3 eV, the lowest energy that is looked at, so no onset is given.", "Between 0.5 and 5 eV, a small sphere of it in water absorbs with its most prominent peak at 4.77 eV, where its cross-section for each volume is 129 μm² per μm³ and ε is −2.3 + 3.5i. The sphere's plasmon needs ε₁ near −3.5 and a small ε₂.", "The remaining notes are on the crystal's structure and ground state.", "Another structure of this formula, one from Alexandria in space group Immm, lies 8 meV per atom below the crystal."]}, "run_times": {"this_property": ["r²SCAN single point with independent-particle optics (4 atoms, 9×9×9 k-mesh, 59 bands, k·p interpolation between the k-points): 23 s on 4 vCPUs (Intel Xeon)."]}}